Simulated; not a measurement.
{"formula": "ReI3", "space_group": "P2_1/m", "property": "point defect", "of": {"defect": "Br on I's site", "site": ["I", "2e", 0.4613, 0.25, 0.5634]}, "method": {"name": "HSE06 supercell at one k-point, with the atoms held where r²SCAN+rVV10 left them after a search in PBEsol, and corrected for its size", "program": "VASP 6.6.1, with our DFT code for the band gap and the permittivities, and pydefect 0.10.1 for the correction"}, "notes": ["An electron that might trap itself beside it wasn't sought. Only the nearest neighbours are listed, so longer bonds may be left out."], "caution": "The crystal's structure or ground state is in some doubt; see the notes after the results.", "values": {"host_band_gap_eV": 1.33, "stable_charges": [0], "transition_levels": []}, "structure": {"cell": {"a": 8.826, "b": 11.366, "c": 9.31, "beta": 109.68}, "sites": [["Re", "2e", 0.1743, 0.25, 0.364], ["Re", "4f", 0.1697, 0.1411, 0.1385], ["I", "2e", 0.1546, 0.25, 0.8694], ["I", "2e", 0.4613, 0.25, 0.5634], ["I", "2e", 0.8909, 0.25, 0.3932], ["I", "4f", 0.1535, 0.5907, 0.9832], ["I", "4f", 0.1719, 0.0082, 0.3868], ["I", "4f", 0.4758, 0.0899, 0.1947]], "relaxed_in": "r²SCAN+rVV10", "starting_structure": "a calculated one from the Materials Project"}, "ground_state": {"method": "r²SCAN+rVV10", "program": "our DFT code", "energy_above_hull_meV_per_atom": 0, "magnetic_order": "none"}, "notes_on_the_results": {"notes": ["Charges from +2 to −2 were calculated, in a supercell of 48 atoms whose images lie 10.5 Å apart. There, at one mean-value k-point, away from Γ, VASP relaxed 16 defect structures with PBEsol, and then, with r²SCAN+rVV10, the best at each charge that the defect held. A relaxation stops, often at its first step in the second functional, once it is predicted to gain under 4 meV more in the first or 8 meV in the second, and that gain is counted. One that runs out of steps may have up to 50 meV left. The size correction (after Kumagai and Oba) uses a static permittivity of 6.1 to 7.9 by axis. Of three sites it is on the one that is lowest at a charge of 0, by 0.08 and 0.09 eV in PBEsol. Its other charges were started only there, and on another site its levels may differ. Of the six sites that I has, only three were calculated.", "VASP then ran HSE06 on one of the defect's structures and on the perfect cell, with the atoms held. Those are the states that were stable in r²SCAN or might become so, and the hybrid hasn't tested any other charge. The valence-band top is the perfect cell's highest level, moved by r²SCAN's step from its k-point to the true top, and the gap of 1.3 eV is HSE06's by our DFT code. These values leave out spin–orbit coupling, which narrows the ground state's gap by 0.05 eV.", "The defect is neutral at every Fermi level, with no level found in the gap. No positive state was found to be stable in the gap. No negative state was found to be stable in the gap.", "Counting from the valence-band top, the study from r²SCAN+rVV10's energies, in the same gap, has no level in the gap.", "At a charge of 0, it has 1 Re at 2.40 Å, where I had 1 Re at 2.59 Å.", "The remaining notes are on the crystal's structure and ground state.", "At its size, the gap in r²SCAN+rVV10 is typically 20 to 40% too narrow, by our tests, and can be under half the real one."], "on_the_method": {"known_error": "This sort of defect wasn't checked systematically, but donors' levels deeper than 0.1 eV were 0.3 eV from measured ones on average, and anion vacancies' 0.5 eV."}}, "run_times": {"this_property": ["Our DFT code, r²SCAN single point (24 atoms, 12 k-points): 35 s on 4 vCPUs (AMD EPYC).", "Our DFT code, r²SCAN single point (24 atoms, 48 k-points): 25 s on 16 vCPUs (AMD EPYC).", "Our DFT code, r²SCAN single point with band energies, 3 runs (24 atoms): from 20 s (24 k-points, bands at 4 k-points) to 80 s (36 k-points, bands at 71 k-points) on 16 vCPUs (AMD EPYC), summing to 2.1 min.", "Our DFT code, HSE06 single point with band energies (24 atoms, 8 k-points, bands at 3 k-points): 5.8 min on 32 vCPUs (AMD EPYC).", "Our DFT code, HSE06 single point (24 atoms, 8 k-points): 5.7 min on 32 vCPUs (AMD EPYC).", "Our DFT code, r²SCAN DFPT Γ-point phonons, permittivity and Born charges with their ground state (24 atoms, 36 k-points, further k-points of its own for the field's response): 5.8 min on 16 vCPUs (AMD EPYC).", "pydefect, finite-size charge corrections, 11 runs: 2 to 3 s each on 4 vCPUs, summing to 30 s.", "Its runs, timed or not, include those on the perfect crystal, and the semilocal search for the defect's structures."]}}